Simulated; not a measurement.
{"formula": "Ti8NbMo2", "space_group": "C2/m", "property": "magnetic ground state among collinear orders", "method": {"name": "r²SCAN", "program": "dft", "known_error": "On metals with no moment on V to Ni or in an f shell in our tests, it told rightly whether a magnet has a net moment or is an antiferromagnet in 4 of 7, gave moments to 7 of 18 that have no magnetic order, and made weak magnets' moments several times too large. Its competing phases and elements may have used any of our builds. Put on one zero, their energies agreed within 0.13 meV per atom in nine of ten, but about one magnetic run in fifty ended in another state."}, "notes": ["The moments are spins alone, and a site's is that within a sphere whose radius is about 0.4 of its atom's shortest bond.", "A label such as Ti1 counts that element's sites, in the structure's order."], "caution": "Some of these results are doubtful; see the notes after them.", "structure": {"cell": {"a": 13.277, "b": 4.614, "c": 6.835, "beta": 117.47}, "sites": [["Ti", "4i", 0.1031, 0, 0.4623], ["Ti", "4i", 0.1849, 0, 0.9426], ["Ti", "4i", 0.3514, 0, 0.7928], ["Ti", "4i", 0.45, 0, 0.2674], ["Nb", "2a", 0, 0, 0], ["Mo", "4i", 0.28, 0, 0.3673]], "relaxed_in": "r²SCAN", "starting_structure": "a calculated one from the Alexandria database"}, "values": {"magnetic_order": "antiferromagnetic", "kind_of_order_is_decided_in_this_method": false, "net_moment_μB_per_formula_unit": 0.0, "site_moments_μB": {"Ti1": [0.36, -0.36], "Ti2": [0.33, -0.33], "Ti3": [0.36, -0.36], "Ti4": [0.5, -0.5], "Mo": [0.04, -0.04]}, "list_of_orders": [{"order": "parallel spins (0.5 μB on only 3/4 of the Ti and 0.2 μB on Nb)", "energy_meV_per_magnetic_atom": 0}, {"order": "spins opposed in all of the Nb–Ti2 pairs at 2.71 Å, all of the Ti2–Ti2 pairs at 2.77 Å, none of the Ti4–Ti4 pairs at 2.91 Å and none of the Ti1–Ti2 pairs at 4.23 Å (0.2 to 0.7 μB on only 3/4 of the Ti and 0.2 μB on Nb)", "energy_meV_per_magnetic_atom": 4.9}, {"order": "spins opposed in none of the Ti2–Ti2 pairs at 2.77 Å, all of the Ti3–Ti4 pairs at 2.84 Å, none at 2.89 Å, all of the Ti4–Ti4 pairs at 2.91 Å and none of the Ti1–Ti2 pairs at 4.23 Å", "energy_meV_per_magnetic_atom": 5.3}, {"order": "the ground state's order (spins opposed in all of the Ti2–Ti2 pairs at 2.77 Å, none of the Ti3–Ti4 pairs at 2.84 Å, all at 2.89 Å, none of the Ti4–Ti4 pairs at 2.91 Å and none of the Ti1–Ti2 pairs at 4.23 Å)", "energy_meV_per_magnetic_atom": 8.4}]}, "ground_state": {"method": "r²SCAN", "program": "dft", "energy_above_hull_meV_per_atom": 52}, "notes_on_the_results": {"notes": ["By their coarse meshes of k-points, the list's energies can be several meV off.", "The magnetic order is undecided, since the lowest states are too close to rank with confidence. One of them has a net moment of 4.0 μB per formula unit, and the values are for another. Spins are opposed in all of the Ti2–Ti2 pairs at 2.77 Å and in none of the Ti4–Ti4 pairs at 2.83 Å. DFT often gives a metal weak moments that the real one lacks, so this one's may not be real.", "This is the lowest state found from 33 collinear starts. The list's distances and energies, per Ti, are from rougher runs with fewer k-points, on the structure relaxed from parallel spins. With the two compared states relaxed and with the full k-points, this state lies 0.8 meV per Ti below parallel spins. The list leaves out further states, from +8.4 up."]}}